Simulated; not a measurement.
{"material": "amorphous SiO₂/largely crystalline HfO₂ with an oxide layer of Ga, at 10.9×10¹⁴ cations/cm²", "family": "thinner and thicker dipole layers between amorphous silica and largely crystalline hafnia", "design": {"dopant": "Ga", "codopant": null, "share": 50, "cations": 12}, "added_cations_1e14_per_cm2": {"Ga": 10.88}, "method": "Learned potentials made this structure. NEP89 quenched the two films, and PET-MAD relaxed them, and then, with every mass set to 25 u, melted the middle of the stack at 5000 K, held it at 3200 K for 4.5 ps, cooled it to 1400 K in 9 ps and then to 100 K, and relaxed it. r²SCAN at 500 eV (PAW, Γ point, dipole correction) then relaxed it for up to 12 steps, towards 0.12 eV/Å. Atoms tagged 0 stayed where the potentials put them, and those tagged 2 moved as one body. The undoped stacks' and crystalline oxides' values were calculated beforehand in the DFT code, with the same PAW files. A threshold shift is the vacuum step of a blank, which is the same stack with a layer of HfO₂, less this stack's. The blank's layer has as many cations as this one. What HSE06 adds to the blank is taken from a blank with eight. No cell was tested for whether bonds still join the silica to the hafnia.", "check_against_measurements": "At this dose the method failed its check. With La, Al and Y, mean shifts from the blank were 0.37 V off, where predicting no shift gives 0.29, though the three came out in the measured order. From the stack with no layer, which wasn't the check's zero, they were 0.20 V off. The measured values were interpolated or scaled from other doses, and the other elements and quantities are unchecked at this one. No measured shift was compared for Ga.", "limits": "There is no silicon channel, gate metal or fixed charge, and the layer was put at the interface by hand. The potentials have no explicit long-range electrostatics. PET-MAD's energies favour large dipoles more than r²SCAN's do, so it probably exaggerates differences between layers. The slab's free faces can set its gap. The melt's height is fixed by an assumed volume for each oxide, which the added thickness mostly repeats.", "note": "This is one small glass. Its step scatters from glass to glass by 0.6 to 1.2 V, depending on the layer, so only the mean of many is a prediction. A state's shares are as the DFT code divides it among the atoms, and another division would give other shares.", "zero_of_the_shifts": "The blank only adds HfO₂ to HfO₂, which should shift nothing, yet its vacuum step lies 0.41 ± 0.05 V from that of the stack with no layer, for an unknown cause. So the zero of these shifts is unsure by about that much, and those from the blank were mostly more negative than the measured ones.", "threshold_shift_of_all_cells_V": {"mean": 0.132, "standard_error": 0.076, "cells": 128, "mean_from_the_stack_with_no_layer": 0.542}, "r2SCAN": {"vacuum_step_hafnia_less_silica_eV": -2.082, "slab_gap_eV": 3.861, "highest_filled_state_shares": {"Si": 0.03, "O": 0.95, "Hf": 0.0, "Ga": 0.02}, "lowest_empty_state_shares": {"Si": 0.04, "O": 0.58, "Hf": 0.09, "Ga": 0.29}, "threshold_shift_V": -0.033, "largest_force_left_eV_per_angstrom": 0.071, "dopants": {"Ga": {"effective_coordination_number": 4.04, "oxygen_bond_angstrom": 1.868, "share_of_its_oxygens_on_Si": 0.46, "share_of_its_oxygens_on_Hf": 0.57}}, "Si_O_Si_bridges": 39, "oxygens_on_one_Si": 19, "O_O_bonds": 0}, "structure_from_the_learned_potentials": {"cell_angstrom": [10.5, 10.5, 30.0], "elements": "Si O Si O Si O Si Si O O O Si O Si O O O Si O O O O Si O Si O O O O Si O O O O O O Si Si Si Si Si O O O O O Si O O O O O O O O O Si O O O Si Si O O O Si O Si O O Si Si O O Hf Hf O O Hf O Hf O O O O Hf Hf O Hf O Hf O O Hf O O O O O Hf O Hf O O O O Hf O O O O Hf O O Hf O O Hf Hf O O Hf O Hf Hf O Hf O O O Hf O O O Hf O O O O O O Hf Hf O O O O O Ga Ga Ga Ga Ga O O O O O Ga Ga Ga Ga O O Ga O Ga O O O O O Ga O", "tags": "010100001111110111111101100110010010111010000111100000100001010011010010121221122121122112221112211121211111221211112211122212121221221222121222111111111111111111111111111111", "positions_angstrom": [[3.743, 9.258, 7.423], [4.699, 4.903, 10.604], [0.996, 9.025, 6.581], [5.898, 2.753, 10.932], [5.669, 6.847, 7.589], [3.729, 0.395, 7.636], [1.188, 6.043, 6.262], [9.689, 3.949, 6.03], [9.624, 10.124, 19.025], [1.414, 7.72, 12.826], [9.183, 0.763, 16.411], [8.69, 1.085, 9.458], [1.643, 7.251, 10.243], [1.523, 3.869, 10.945], [6.398, 7.084, 9.014], [6.122, 5.205, 17.323], [3.852, 3.445, 15.639], [3.782, 7.497, 15.453], [0.416, 4.359, 9.865], [9.382, 9.1, 12.513], [3.768, 6.823, 12.028], [8.69, 10.149, 10.213], [3.985, 4.706, 6.383], [0.75, 2.869, 11.956], [3.262, 4.51, 14.506], [5.349, 4.508, 5.457], [6.988, 3.467, 7.291], [8.576, 2.373, 10.464], [5.322, 7.665, 15.011], [10.188, 5.199, 8.696], [9.614, 4.097, 7.658], [1.382, 9.765, 10.722], [8.946, 6.193, 8.98], [3.477, 3.138, 6.622], [1.765, 5.22, 11.844], [4.702, 2.614, 8.703], [4.768, 5.537, 12.122], [6.705, 7.862, 15.792], [4.532, 3.333, 10.159], [4.295, 1.884, 7.319], [7.413, 3.382, 11.004], [2.595, 9.152, 6.273], [4.532, 5.652, 7.633], [8.241, 4.316, 5.325], [0.747, 9.041, 8.192], [2.909, 3.141, 10.46], [2.151, 6.809, 11.734], [7.986, 7.575, 10.933], [6.642, 7.923, 17.378], [8.18, 1.117, 6.287], [0.695, 7.567, 5.914], [9.844, 1.242, 8.296], [0.072, 10.287, 6.093], [0.232, 5.026, 5.444], [9.832, 2.799, 14.689], [2.716, 5.594, 5.858], [6.854, 4.629, 6.14], [5.634, 1.477, 6.506], [7.288, 1.22, 8.698], [7.905, 3.633, 12.553], [9.772, 1.103, 6.645], [8.22, 9.12, 11.408], [5.046, 8.304, 7.086], [3.22, 8.6, 8.816], [7.412, 4.887, 10.382], [7.624, 6.424, 9.862], [6.85, 6.189, 6.649], [1.718, 8.72, 9.509], [0.929, 5.877, 7.873], [10.278, 2.436, 5.846], [10.064, 1.18, 15.099], [7.044, 1.832, 7.201], [4.673, 9.7, 19.126], [3.007, 3.029, 22.662], [2.473, 2.598, 17.218], [1.758, 6.52, 24.249], [5.861, 4.775, 24.672], [6.873, 9.638, 12.167], [3.242, 10.112, 20.512], [0.612, 4.771, 24.675], [1.759, 3.023, 24.249], [7.145, 10.316, 18.566], [8.256, 3.022, 22.663], [3.623, 7.504, 17.066], [9.431, 4.637, 21.007], [9.67, 8.271, 23.144], [7.008, 3.023, 24.249], [3.517, 1.002, 16.015], [5.567, 1.109, 18.984], [0.614, 8.271, 24.669], [4.421, 8.275, 23.144], [5.535, 10.024, 22.859], [4.175, 4.707, 20.994], [2.018, 10.238, 15.728], [0.737, 6.975, 16.376], [0.614, 1.273, 24.672], [8.255, 6.526, 22.662], [9.388, 1.271, 21.057], [1.344, 10.431, 20.212], [0.255, 5.257, 15.776], [3.054, 4.776, 24.621], [5.397, 4.836, 19.027], [0.284, 6.519, 22.859], [9.192, 2.85, 19.06], [3.793, 8.289, 21.142], [1.242, 2.556, 19.201], [8.093, 10.009, 20.434], [9.592, 8.351, 21.001], [0.286, 3.023, 22.858], [3.005, 10.022, 22.661], [4.644, 6.705, 19.364], [9.671, 4.771, 23.146], [1.672, 4.886, 20.23], [6.184, 2.983, 19.325], [10.472, 4.491, 18.988], [4.114, 1.365, 21.022], [8.305, 1.276, 24.62], [1.757, 10.021, 24.246], [8.416, 6.518, 20.53], [3.62, 3.957, 18.564], [1.267, 4.306, 17.28], [9.671, 1.274, 23.145], [5.863, 1.273, 24.674], [7.007, 6.524, 24.248], [7.883, 3.026, 20.563], [3.056, 8.273, 24.619], [3.022, 6.454, 20.561], [3.055, 1.275, 24.614], [9.703, 6.352, 19.083], [8.302, 4.774, 24.617], [4.421, 4.774, 23.145], [7.044, 5.071, 20.276], [8.306, 8.274, 24.621], [8.255, 10.025, 22.663], [2.951, 3.122, 20.294], [5.535, 3.024, 22.86], [3.006, 6.524, 22.662], [5.864, 8.276, 24.672], [7.191, 4.053, 14.961], [0.282, 10.022, 22.859], [3.281, 6.042, 14.962], [4.423, 1.273, 23.143], [7.009, 10.024, 24.25], [5.534, 6.525, 22.858], [9.284, 4.762, 17.03], [1.704, 7.644, 19.415], [7.698, 6.657, 15.273], [7.102, 8.152, 20.194], [7.621, 5.074, 16.439], [5.034, 1.897, 15.51], [10.455, 1.263, 19.524], [0.641, 9.288, 12.357], [0.363, 8.906, 19.691], [2.957, 8.741, 14.861], [9.625, 5.296, 13.895], [1.47, 9.513, 17.443], [1.002, 1.593, 16.201], [6.229, 5.93, 12.676], [1.888, 7.733, 17.535], [7.826, 2.565, 14.086], [7.158, 10.372, 13.753], [0.113, 3.802, 13.318], [6.11, 1.42, 16.947], [8.673, 0.918, 13.926], [7.685, 5.38, 13.639], [6.863, 1.095, 20.689], [5.698, 8.178, 18.912], [0.58, 0.065, 14.28], [4.121, 4.379, 13.147], [6.169, 1.487, 14.137], [7.193, 9.422, 15.388], [1.635, 4.218, 14.474], [7.567, 0.174, 16.835], [3.485, 1.531, 18.697]]}, "structure_after_r2SCAN": {"cell_angstrom": [10.5, 10.5, 30.0], "elements": "Si O Si O Si O Si Si O O O Si O Si O O O Si O O O O Si O Si O O O O Si O O O O O O Si Si Si Si Si O O O O O Si O O O O O O O O O Si O O O Si Si O O O Si O Si O O Si Si O O Hf Hf O O Hf O Hf O O O O Hf Hf O Hf O Hf O O Hf O O O O O Hf O Hf O O O O Hf O O O O Hf O O Hf O O Hf Hf O O Hf O Hf Hf O Hf O O O Hf O O O Hf O O O O O O Hf Hf O O O O O Ga Ga Ga Ga Ga O O O O O Ga Ga Ga Ga O O Ga O Ga O O O O O Ga O", "tags": "010100001111110111111101100110010010111010000111100000100001010011010010121221122121122112221112211121211111221211112211122212121221221222121222111111111111111111111111111111", "positions_angstrom": [[3.743, 9.258, 7.423], [4.685, 4.918, 10.57], [0.996, 9.025, 6.581], [5.884, 2.759, 10.933], [5.669, 6.847, 7.589], [3.729, 0.395, 7.636], [1.188, 6.043, 6.262], [9.689, 3.949, 6.03], [9.485, 9.935, 18.929], [1.354, 7.711, 12.803], [9.236, 0.769, 16.334], [8.69, 1.067, 9.454], [1.636, 7.242, 10.218], [1.521, 3.867, 10.933], [6.398, 7.084, 9.014], [5.996, 4.999, 17.22], [3.828, 3.434, 15.581], [3.845, 7.543, 15.358], [0.408, 4.349, 9.861], [9.356, 9.071, 12.503], [3.732, 6.824, 12.017], [8.685, 10.126, 10.195], [3.985, 4.706, 6.383], [0.771, 2.862, 11.958], [3.26, 4.54, 14.478], [5.349, 4.508, 5.457], [6.988, 3.467, 7.291], [8.572, 2.351, 10.465], [5.375, 7.748, 14.906], [10.188, 5.199, 8.696], [9.614, 4.097, 7.658], [1.376, 9.755, 10.73], [8.946, 6.193, 8.98], [3.477, 3.138, 6.622], [1.727, 5.223, 11.842], [4.702, 2.614, 8.703], [4.744, 5.55, 12.088], [6.735, 7.848, 15.745], [4.529, 3.341, 10.148], [4.295, 1.884, 7.319], [7.406, 3.376, 10.966], [2.595, 9.152, 6.273], [4.532, 5.652, 7.633], [8.241, 4.316, 5.325], [0.747, 9.041, 8.192], [2.911, 3.147, 10.458], [2.114, 6.816, 11.72], [7.977, 7.548, 10.938], [6.6, 7.745, 17.326], [8.18, 1.117, 6.287], [0.695, 7.567, 5.914], [9.844, 1.242, 8.296], [0.072, 10.287, 6.093], [0.232, 5.026, 5.444], [9.828, 2.803, 14.604], [2.716, 5.594, 5.858], [6.854, 4.629, 6.14], [5.634, 1.477, 6.506], [7.288, 1.22, 8.698], [7.912, 3.644, 12.508], [9.772, 1.103, 6.645], [8.208, 9.097, 11.39], [5.046, 8.304, 7.086], [3.22, 8.6, 8.816], [7.394, 4.871, 10.338], [7.62, 6.416, 9.851], [6.85, 6.189, 6.649], [1.716, 8.724, 9.511], [0.929, 5.877, 7.873], [10.278, 2.436, 5.846], [10.09, 1.172, 14.983], [7.044, 1.832, 7.201], [4.552, 9.584, 19.071], [2.792, 2.866, 22.59], [2.437, 2.56, 17.103], [1.543, 6.358, 24.177], [5.646, 4.613, 24.601], [6.862, 9.624, 12.146], [3.074, 9.925, 20.442], [0.397, 4.609, 24.603], [1.544, 2.86, 24.177], [7.038, 10.202, 18.442], [8.041, 2.86, 22.591], [3.692, 7.65, 16.976], [9.24, 4.474, 20.94], [9.455, 8.108, 23.073], [6.793, 2.861, 24.177], [3.582, 0.983, 15.934], [5.436, 0.982, 18.857], [0.399, 8.109, 24.597], [4.206, 8.112, 23.072], [5.32, 9.862, 22.787], [4.006, 4.575, 20.922], [2.091, 10.25, 15.527], [0.773, 6.897, 16.402], [0.398, 1.111, 24.6], [8.04, 6.364, 22.59], [9.22, 1.108, 20.965], [1.176, 10.258, 20.126], [0.182, 5.235, 15.757], [2.84, 4.614, 24.549], [5.25, 4.709, 18.926], [0.069, 6.357, 22.787], [9.007, 2.707, 18.977], [3.661, 8.121, 21.072], [1.081, 2.418, 19.177], [7.917, 9.852, 20.326], [9.411, 8.211, 20.948], [0.071, 2.861, 22.786], [2.79, 9.86, 22.589], [4.473, 6.564, 19.251], [9.456, 4.609, 23.074], [1.515, 4.765, 20.148], [5.913, 2.846, 19.385], [10.321, 4.352, 18.926], [3.884, 1.19, 20.953], [8.09, 1.114, 24.548], [1.542, 9.859, 24.174], [8.243, 6.38, 20.458], [3.446, 3.89, 18.479], [1.117, 4.163, 17.224], [9.456, 1.111, 23.073], [5.648, 1.111, 24.602], [6.792, 6.361, 24.176], [7.708, 2.877, 20.485], [2.84, 8.111, 24.547], [2.867, 6.3, 20.479], [2.84, 1.112, 24.542], [9.623, 6.258, 19.098], [8.087, 4.612, 24.545], [4.206, 4.612, 23.074], [6.903, 4.939, 20.14], [8.091, 8.111, 24.549], [8.04, 9.862, 22.591], [2.816, 2.968, 20.205], [5.32, 2.861, 22.788], [2.791, 6.361, 22.59], [5.649, 8.114, 24.6], [7.167, 4.018, 14.891], [0.067, 9.86, 22.787], [3.383, 6.049, 14.98], [4.208, 1.111, 23.071], [6.794, 9.861, 24.178], [5.319, 6.363, 22.786], [9.182, 4.754, 17.005], [1.646, 7.62, 19.304], [7.685, 6.612, 15.223], [6.927, 8.006, 20.087], [7.527, 5.043, 16.378], [5.075, 1.934, 15.45], [10.318, 1.089, 19.442], [0.619, 9.326, 12.386], [0.18, 8.708, 19.65], [2.994, 8.725, 14.689], [9.604, 5.31, 13.857], [1.508, 9.556, 17.222], [1.037, 1.568, 15.976], [6.207, 5.927, 12.643], [1.93, 7.804, 17.437], [7.856, 2.547, 14.019], [7.197, 10.331, 13.733], [0.132, 3.856, 13.275], [6.132, 1.444, 16.904], [8.705, 0.893, 13.856], [7.669, 5.355, 13.578], [6.693, 0.922, 20.589], [5.519, 8.037, 18.76], [0.606, 0.052, 14.1], [4.095, 4.385, 13.107], [6.214, 1.452, 14.105], [7.269, 9.396, 15.394], [1.631, 4.289, 14.462], [7.62, 0.205, 16.796], [3.384, 1.472, 18.588]]}, "run_times": ["melt and quench of 2 cells with the learned potential PET-MAD, 64 runs (174 atoms): 2,351 to 6,699 s each on 4 vCPUs (AMD EPYC, Intel Xeon).", "r²SCAN relaxation, 128 runs (174 atoms): 99 to 1,350 s each on 16 vCPUs (AMD EPYC, Intel Xeon).", "HSE06 single point, 4 runs (174 atoms): 418 to 975 s each on 16 vCPUs (AMD EPYC, Intel Xeon)."]}